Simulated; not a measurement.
{"formula": "V2O3F2", "space_group": "P-1", "property": "magnetic ground state among collinear orders", "method": {"name": "r²SCAN+U (U = 1 eV on V)", "program": "dft", "known_error": "On oxides and halides with a U in our tests, it told rightly whether a magnet has a net moment or is an antiferromagnet in 158 of 184, missed measured ordered moments by 0.3 μB on average, and gave an order to 10 of 11 that really have none. Its competing phases and elements may have used any of our builds. Put on one zero, their energies agreed within 0.13 meV per atom in nine of ten, but about one magnetic run in fifty ended in another state."}, "notes": ["The moments are spins alone, and a site's is that within a sphere whose radius is about 0.4 of its atom's shortest bond.", "A label such as V1 counts that element's sites, in the structure's order.", "A U can give moments to a compound with one d electron that really has none, as it does the metal SrVO₃, and VO₂, whose ions really pair."], "caution": "Some of these results are doubtful; see the notes after them.", "structure": {"cell": {"a": 4.717, "b": 5.377, "c": 6.569, "alpha": 103.1, "beta": 111.49, "gamma": 90.98}, "sites": [["V", "2i", 0.0954, 0.2179, 0.1808], ["V", "2i", 0.3432, 0.3136, 0.7814], ["O", "2i", 0.0304, 0.4656, 0.7068], ["O", "2i", 0.2106, 0.8669, 0.0773], ["O", "2i", 0.3732, 0.3784, 0.0944], ["F", "2i", 0.1722, 0.9639, 0.7035], ["F", "2i", 0.3885, 0.2403, 0.4878]], "relaxed_in": "r²SCAN+U (U = 1 eV on V)", "starting_structure": "a calculated one from the Materials Project"}, "values": {"magnetic_order": "ferromagnetic", "kind_of_order_is_decided_in_this_method": true, "net_moment_μB_per_formula_unit": 2.0, "magnetisation_T": 0.31, "site_moments_μB": {"V1": 0.76, "V2": 0.83, "O1": -0.13, "O2": -0.09}, "list_of_orders": [{"order": "parallel spins", "energy_meV_per_magnetic_atom": 0}, {"order": "spins opposed in none of the V1–V1 pairs at 2.79 Å, none of the V2–V2 pairs at 2.94 Å, none of the V1–V2 pairs at 3.53 Å, all at 3.59 Å and none at 3.61 Å", "energy_meV_per_magnetic_atom": 2.4}, {"order": "spins opposed in none of the V1–V1 pairs at 2.79 Å, all of the V2–V2 pairs at 2.94 Å, none of the V1–V2 pairs at 3.53 Å, none at 3.59 Å and all at 3.61 Å", "energy_meV_per_magnetic_atom": 9.7}, {"order": "spins opposed in all of the V1–V1 pairs at 2.79 Å, none of the V2–V2 pairs at 2.94 Å, none of the V1–V2 pairs at 3.53 Å, none at 3.59 Å and all at 3.61 Å", "energy_meV_per_magnetic_atom": 9.8}]}, "ground_state": {"method": "r²SCAN+U", "program": "dft", "energy_above_hull_meV_per_atom": 45}, "notes_on_the_results": {"notes": ["By their coarse meshes of k-points, the list's energies can be several meV off.", "This is the lowest state found from 39 collinear starts. The list's distances and energies, per V, are from rougher runs with fewer k-points, on the structure relaxed from parallel spins. With the full k-points, and relaxed only where that promised a gain, the best other state lies 2.4 meV per V higher. The list leaves out further states, from +11.5 up.", "The electrons with a U may settle in several states, and this is the lowest that a search found in this cell."]}}